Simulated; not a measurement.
{"formula": "HfTaGa6", "space_group": "P4/mmm", "property": "electric field gradients and quadrupole couplings", "method": {"name": "r²SCAN", "program": "dft", "known_error": "In our tests on 74 crystals, 83 quadrupole couplings of various elements lay typically 10% from the measured ones, and within 25% four times in five, though small ones can be far off."}, "notes": ["The gradients are for atoms at rest. Vzz is the tensor's principal value of largest size. A coupling is the size of eQVzz/h, for the isotope's tabulated quadrupole moment Q (Stone, IAEA, INDC(NDS)-0833, 2021). A site's number counts its element's sites in the structure's order.", "Spin–orbit coupling is left out, which can move the gradients at and beside Hf and Ta. In our tests it moved some heavy elements' by next to nothing, and Bi's in Bi₂Se₃ by over half."], "caution": "Some of these results are doubtful; see the notes after them.", "structure": {"cell": {"a": 3.815, "c": 8.868}, "sites": [["Hf", "1a", 0, 0, 0], ["Ta", "1d", 0.5, 0.5, 0.5], ["Ga", "1b", 0, 0, 0.5], ["Ga", "1c", 0.5, 0.5, 0], ["Ga", "4i", 0, 0.5, 0.2544]], "relaxed_in": "r²SCAN", "starting_structure": "a calculated one, made by putting other elements into a structure from the Materials Project or the Crystallography Open Database and relaxing it with the learned potential PET-OMat"}, "values": {"sites": {"Hf": {"Vzz_1e21_V_per_m2": -2.67, "asymmetry": 0.0, "isotope": "177Hf", "quadrupole_coupling_size_MHz": 217, "highest_NQR_line_MHz": 46.6}, "Ta": {"Vzz_1e21_V_per_m2": -16.2, "asymmetry": 0.0, "isotope": "181Ta", "quadrupole_coupling_size_MHz": 1241, "highest_NQR_line_MHz": 266}, "Ga1": {"Vzz_1e21_V_per_m2": 12.8, "asymmetry": 0.0, "Vzz_axis": "along c", "isotope": "69Ga", "quadrupole_coupling_size_MHz": 52.8, "highest_NQR_line_MHz": 26.4}, "Ga2": {"Vzz_1e21_V_per_m2": 13.5, "asymmetry": 0.0, "Vzz_axis": "along c", "isotope": "69Ga", "quadrupole_coupling_size_MHz": 55.8, "highest_NQR_line_MHz": 27.9}, "Ga3": {"Vzz_1e21_V_per_m2": -2.94, "asymmetry": 0.39, "Vzz_axis": "along c", "isotope": "69Ga", "quadrupole_coupling_size_MHz": 12.1, "highest_NQR_line_MHz": 6.22}}}, "ground_state": {"method": "r²SCAN", "program": "dft", "energy_above_hull_meV_per_atom": 0, "magnetic_order": "none"}, "notes_on_the_results": {"notes": ["By Löwdin's projections, Ga1's p orbital along the axis of Vzz holds 0.50 electrons, and the two across it 0.76 each on average; Ga2's p orbital along the axis of Vzz holds 0.49 electrons, and the two across it 0.76 each on average; Ga3's p orbital along the axis of Vzz holds 0.78 electrons, and the two across it 0.69 each on average. These counts move charge from anions to cations, so they compare only between sites with like neighbours, and to about 0.03 electron. In our tests such counts followed large changes of a gradient, but not always those of about 10%.", "At Hf and Ta, a coarser mesh of k-points may change the gradient by up to a quarter, or by 0.04 × 10²¹ V/m² where it is small."]}, "run_times": {"this_property": ["r²SCAN single point with electric field gradients (8 atoms, 3,072 k-points): 18 s on 16 vCPUs (AMD EPYC).", "r²SCAN single point with electric field gradients (8 atoms, 1,440 k-points): 23 s on 4 vCPUs (AMD EPYC).", "r²SCAN single point (8 atoms, 648 k-points): 23 s on 4 vCPUs (AMD EPYC).", "Together these used 7.9 vCPU-minutes."]}}